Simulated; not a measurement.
{"material": "amorphous SiO₂/largely crystalline HfO₂ with an oxide layer of 75% Gd and 25% Th", "family": "dipole layers between amorphous silica and largely crystalline hafnia", "design": {"dopant": "Gd", "codopant": "Th", "share": 25}, "added_cations_1e14_per_cm2": {"Gd": 5.44, "Th": 1.81}, "method": "Learned potentials made this structure. NEP89 quenched the two films, and PET-MAD relaxed them, and then, with every mass set to 25 u, melted the middle of the stack at 5000 K, held it at 3200 K for 4.5 ps, cooled it to 1400 K in 9 ps and then to 100 K, and relaxed it. r²SCAN in VASP at 420 eV (PAW, Γ point, dipole correction) then relaxed it for up to 12 steps, towards 0.12 eV/Å. Atoms tagged 0 stayed where the potentials put them, and those tagged 2 moved as one body. A threshold shift is the vacuum step of a blank, which is the same stack with a layer of HfO₂, less this stack's. The learned potential is poor for open 4f shells, so it melted Y in place of Gd, and only the DFT relaxation tells the two apart. There Gd is trivalent, with its 4f electrons held in the core, so their levels are left out of the gap. Our DFT code has no PAW file of Eu, Gd or Yb with 4f in the core, so VASP calculated these cells. The undoped ones are our DFT code's.", "check_against_measurements": "This method missed its check: for six elements, differences between mean shifts were 0.32 V off, where 0.25 was allowed and predicting no change gives 0.44. That supports a large change's direction, and not its size. The other quantities are unchecked. Measured with Gd alone, in other stacks: about −0.35 V from a cap of unknown dose, though +0.11 V without the gate's silicon overlayer (Caraveo-Frescas et al., Applied Physics Letters, 2012). No measured shift was compared for Th.", "limits": "There is no silicon channel, gate metal or fixed charge, and the layer was put at the interface by hand. The potentials have no explicit long-range electrostatics. PET-MAD's energies favour large dipoles more than r²SCAN's do, so it probably exaggerates differences between layers. The slab's free faces can set its gap. The melt's height is fixed by an assumed volume for each oxide, which the added thickness mostly repeats.", "note": "This is one small glass. Its step scatters from glass to glass by 0.6 to 1.2 V, depending on the layer, so only the mean of many is a prediction. A state's shares are of its weight inside VASP's PAW spheres, and another division would give other shares.", "zero_of_the_shifts": "The blank only adds HfO₂ to HfO₂, which should shift nothing, yet its vacuum step lies 0.26 ± 0.05 V from that of the stack with no layer, for an unknown cause. So the zero of these shifts is unsure by about that much, and those from the blank were mostly more negative than the measured ones.", "threshold_shift_of_all_cells_V": {"mean": -0.355, "standard_error": 0.073, "cells": 128, "mean_from_the_stack_with_no_layer": -0.09}, "r2SCAN": {"vacuum_step_hafnia_less_silica_eV": -1.699, "slab_gap_eV": 3.842, "highest_filled_state_shares": {"O": 0.95, "Si": 0.01, "Hf": 0.0, "Gd": 0.04, "Th": 0.0}, "lowest_empty_state_shares": {"O": 0.14, "Si": 0.0, "Hf": 0.85, "Gd": 0.0, "Th": 0.01}, "threshold_shift_V": 0.815, "largest_force_left_eV_per_angstrom": 0.376, "dopants": {"Gd": {"effective_coordination_number": 4.78, "oxygen_bond_angstrom": 2.274, "share_of_its_oxygens_on_Si": 0.52, "share_of_its_oxygens_on_Hf": 0.48}, "Th": {"effective_coordination_number": 6.26, "oxygen_bond_angstrom": 2.38, "share_of_its_oxygens_on_Si": 0.14, "share_of_its_oxygens_on_Hf": 0.86}}, "Si_O_Si_bridges": 41, "oxygens_on_one_Si": 14, "O_O_bonds": 0}, "structure_from_the_learned_potentials": {"cell_angstrom": [10.5, 10.5, 29.0], "elements": "O Si O O O O Si O O O Si O O Si O O Si Si Si O O Si O O O Si Si O Si O O O Si O O Si Si O O Si O Si O Si O O O O Si Si O O Si O O Si O O Si O O O O O O O Si O O O Si O O O Hf O O O O O Hf O O Hf O O Hf O O O Hf O O O Hf O O O Hf O Hf O O O O O O O O O O O Hf O O Hf Hf Hf O O Hf O O Hf Hf Hf Hf Hf Hf Hf O O O Hf Hf Hf O O O O O O Hf O Gd O Gd O O O Th O O O O Gd Gd Gd O O Gd O O O Th", "tags": "010010001011001101110100101100110100100110001000000100100001011101101111112212221112112212212112212111222112122222112122222121222111111121111212111111111111111111111", "positions_angstrom": [[7.891, 5.193, 6.262], [9.358, 2.001, 10.613], [6.822, 0.282, 7.992], [1.609, 0.13, 7.943], [2.141, 1.609, 10.126], [0.536, 1.276, 5.821], [8.693, 3.921, 6.927], [8.406, 7.182, 7.964], [4.354, 8.005, 11.86], [0.491, 7.145, 7.856], [9.142, 4.709, 9.998], [7.954, 1.912, 9.779], [2.058, 3.404, 5.313], [9.74, 7.282, 8.902], [9.933, 6.094, 9.97], [7.029, 8.807, 9.776], [4.563, 2.6, 8.201], [3.706, 9.002, 10.66], [4.86, 1.54, 13.595], [7.857, 4.926, 10.972], [5.439, 8.671, 7.696], [8.294, 8.786, 10.776], [3.94, 5.146, 5.174], [1.858, 6.798, 5.583], [2.158, 5.463, 9.535], [4.308, 0.776, 5.872], [4.578, 6.341, 11.572], [2.695, 9.943, 11.508], [6.03, 9.64, 8.846], [7.02, 7.79, 5.79], [1.224, 9.178, 18.078], [5.691, 6.277, 15.367], [7.302, 1.797, 8.258], [9.606, 8.624, 9.802], [4.41, 7.724, 5.428], [0.564, 7.515, 6.26], [7.619, 6.042, 12.146], [9.622, 7.086, 5.632], [4.414, 2.258, 5.124], [2.553, 1.041, 11.628], [8.255, 10.031, 11.737], [1.221, 1.483, 8.745], [6.127, 2.892, 8.299], [3.434, 6.524, 5.91], [3.5, 5.38, 12.224], [3.928, 3.719, 7.247], [5.436, 10.142, 5.515], [4.317, 1.161, 7.464], [8.194, 6.815, 6.383], [3.628, 3.622, 5.658], [8.135, 2.38, 6.974], [2.864, 6.004, 20.234], [0.884, 2.815, 6.242], [3.536, 6.479, 7.52], [10.291, 1.248, 9.481], [1.424, 10.497, 6.321], [8.848, 4.271, 8.487], [2.868, 0.084, 5.584], [5.616, 8.594, 6.079], [10.074, 3.528, 10.611], [0.703, 9.109, 6.002], [5.99, 6.162, 12.373], [3.945, 1.695, 12.207], [4.788, 9.955, 9.888], [10.112, 3.799, 6.153], [4.07, 2.98, 9.659], [3.257, 6.516, 9.091], [1.507, 2.741, 7.758], [4.654, 6.19, 9.957], [8.202, 7.454, 11.699], [4.505, 6.452, 16.486], [2.932, 8.051, 9.617], [4.37, 0.726, 17.897], [6.528, 5.9, 20.192], [10.082, 0.538, 22.347], [8.335, 9.922, 22.06], [7.907, 6.967, 17.818], [6.583, 9.6, 23.872], [8.334, 7.198, 21.868], [8.33, 1.948, 21.86], [1.274, 7.778, 19.618], [6.521, 3.208, 19.902], [8.484, 4.546, 18.848], [4.832, 8.452, 23.449], [8.954, 9.496, 16.935], [10.059, 0.351, 14.659], [1.331, 8.454, 23.453], [1.331, 4.675, 22.062], [6.343, 2.239, 13.448], [4.832, 9.922, 22.057], [8.331, 3.199, 23.446], [7.278, 8.759, 14.468], [8.333, 4.673, 22.06], [9.473, 5.381, 16.023], [8.447, 6.665, 19.632], [3.083, 1.907, 23.816], [3.087, 7.158, 23.825], [0.035, 3.254, 20.008], [6.582, 5.787, 22.351], [2.637, 3.163, 19.336], [0.362, 9.657, 16.159], [0.17, 7.815, 15.523], [4.83, 4.674, 22.061], [6.579, 7.159, 23.82], [6.581, 1.907, 23.814], [9.954, 0.719, 20.201], [8.677, 1.915, 18.13], [4.828, 7.199, 21.865], [3.096, 0.749, 20.259], [4.83, 1.948, 21.86], [10.078, 1.906, 23.819], [1.331, 9.923, 22.06], [3.082, 0.538, 22.345], [1.329, 7.201, 21.87], [6.606, 8.457, 19.622], [8.568, 2.739, 19.914], [8.333, 8.451, 23.451], [0.008, 2.114, 13.935], [3.081, 9.6, 23.872], [1.328, 1.95, 21.863], [4.83, 3.199, 23.446], [10.084, 9.598, 23.876], [10.079, 7.156, 23.828], [1.328, 1.601, 19.672], [10.081, 5.789, 22.354], [1.346, 4.73, 19.415], [1.33, 3.201, 23.448], [6.584, 0.536, 22.344], [3.081, 5.789, 22.353], [9.213, 3.61, 16.854], [9.718, 8.341, 19.676], [2.306, 10.057, 15.769], [6.547, 0.698, 20.118], [4.975, 7.397, 19.787], [3.158, 9.696, 17.504], [4.879, 1.826, 19.588], [6.581, 4.347, 23.874], [4.124, 8.07, 16.351], [0.769, 4.034, 17.535], [3.3, 5.379, 16.244], [1.584, 1.201, 17.727], [10.081, 4.346, 23.876], [6.348, 4.569, 18.431], [3.08, 4.347, 23.876], [5.271, 8.331, 14.193], [10.314, 5.954, 20.26], [7.755, 0.316, 13.593], [5.289, 10.471, 13.769], [5.052, 6.23, 18.04], [4.149, 2.246, 14.868], [2.913, 2.759, 16.69], [8.812, 2.818, 14.976], [8.128, 5.583, 13.592], [4.834, 3.295, 18.048], [7.167, 4.039, 16.679], [8.441, 7.355, 15.785], [1.076, 5.812, 16.097], [6.888, 4.083, 14.557], [1.442, 1.709, 12.558], [1.27, 6.468, 18.182], [2.648, 3.922, 10.814], [1.176, 3.232, 15.095], [3.361, 8.474, 19.26], [9.229, 1.82, 12.231], [8.265, 9.979, 18.961]]}, "structure_after_r2SCAN": {"cell_angstrom": [10.5, 10.5, 29.0], "elements": "O Si O O O O Si O O O Si O O Si O O Si Si Si O O Si O O O Si Si O Si O O O Si O O Si Si O O Si O Si O Si O O O O Si Si O O Si O O Si O O Si O O O O O O O Si O O O Si O O O Hf O O O O O Hf O O Hf O O Hf O O O Hf O O O Hf O O O Hf O Hf O O O O O O O O O O O Hf O O Hf Hf Hf O O Hf O O Hf Hf Hf Hf Hf Hf Hf O O O Hf Hf Hf O O O O O O Hf O Gd O Gd O O O Th O O O O Gd Gd Gd O O Gd O O O Th", "tags": "010010001011001101110100101100110100100110001000000100100001011101101111112212221112112212212112212111222112122222112122222121222111111121111212111111111111111111111", "positions_angstrom": [[7.891, 5.193, 6.262], [9.388, 1.997, 10.512], [6.822, 0.282, 7.992], [1.609, 0.13, 7.943], [2.147, 1.475, 10.081], [0.536, 1.276, 5.821], [8.693, 3.921, 6.927], [8.406, 7.182, 7.964], [4.422, 7.792, 11.851], [0.491, 7.145, 7.856], [9.266, 4.669, 9.965], [7.962, 1.92, 9.752], [2.058, 3.404, 5.313], [9.74, 7.282, 8.902], [9.974, 6.087, 9.963], [7.094, 8.942, 9.792], [4.563, 2.6, 8.201], [3.762, 8.819, 10.673], [4.723, 1.295, 13.43], [8.001, 4.714, 10.963], [5.439, 8.671, 7.696], [8.294, 8.742, 10.841], [3.94, 5.146, 5.174], [1.858, 6.798, 5.583], [2.107, 5.339, 9.455], [4.308, 0.776, 5.872], [4.566, 6.124, 11.54], [2.719, 9.727, 11.508], [6.03, 9.64, 8.846], [7.02, 7.79, 5.79], [1.01, 8.42, 17.938], [5.363, 5.538, 15.053], [7.302, 1.797, 8.258], [9.617, 8.589, 9.866], [4.41, 7.724, 5.428], [0.564, 7.515, 6.26], [7.585, 5.869, 12.026], [9.622, 7.086, 5.632], [4.414, 2.258, 5.124], [2.542, 0.82, 11.523], [8.308, 9.795, 12.028], [1.221, 1.483, 8.745], [6.127, 2.892, 8.299], [3.434, 6.524, 5.91], [3.404, 5.27, 12.205], [3.928, 3.719, 7.247], [5.436, 10.142, 5.515], [4.317, 1.161, 7.464], [8.194, 6.815, 6.383], [3.628, 3.622, 5.658], [8.135, 2.38, 6.974], [2.629, 4.874, 19.841], [0.884, 2.815, 6.242], [3.536, 6.479, 7.52], [10.267, 1.209, 9.388], [1.424, 10.497, 6.321], [8.848, 4.271, 8.487], [2.868, 0.084, 5.584], [5.616, 8.594, 6.079], [10.241, 3.474, 10.498], [0.703, 9.109, 6.002], [5.973, 5.688, 12.212], [3.9, 1.554, 12.035], [4.776, 9.843, 9.903], [10.112, 3.799, 6.153], [4.023, 2.945, 9.65], [3.233, 6.386, 9.075], [1.507, 2.741, 7.758], [4.617, 6.006, 9.922], [8.015, 7.298, 11.524], [4.262, 5.585, 16.237], [2.941, 7.902, 9.645], [4.552, -0.54, 17.666], [6.232, 4.848, 19.808], [9.803, -0.558, 21.908], [8.056, 8.825, 21.622], [7.884, 6.604, 17.528], [6.304, 8.503, 23.433], [8.054, 6.102, 21.43], [8.051, 0.852, 21.422], [0.956, 6.901, 19.321], [6.248, 2.126, 19.609], [8.1, 3.67, 18.52], [4.553, 7.356, 23.011], [8.954, 8.958, 16.504], [10.326, -0.173, 14.468], [1.052, 7.358, 23.014], [1.052, 3.579, 21.624], [6.183, 1.994, 13.377], [4.552, 8.826, 21.619], [8.052, 2.103, 23.008], [6.742, 8.461, 14.693], [8.053, 3.577, 21.622], [8.969, 4.634, 15.752], [8.119, 5.77, 19.262], [2.804, 0.811, 23.378], [2.807, 6.062, 23.386], [-0.268, 2.263, 19.636], [6.303, 4.691, 21.913], [2.188, 2.208, 18.85], [0.407, 9.051, 15.886], [0.044, 7.19, 15.225], [4.55, 3.578, 21.623], [6.3, 6.063, 23.381], [6.302, 0.811, 23.376], [9.662, -0.264, 19.759], [8.335, 1.081, 17.76], [4.549, 6.103, 21.426], [2.803, -0.282, 19.731], [4.55, 0.852, 21.422], [9.799, 0.81, 23.381], [1.052, 8.827, 21.621], [2.802, -0.558, 21.907], [1.049, 6.105, 21.432], [6.377, 7.372, 19.386], [8.289, 1.764, 19.576], [8.054, 7.355, 23.012], [-0.115, 1.628, 13.718], [2.801, 8.504, 23.434], [1.049, 0.854, 21.424], [4.551, 2.103, 23.008], [9.804, 8.502, 23.437], [9.8, 6.06, 23.39], [1.009, 0.612, 19.2], [9.802, 4.693, 21.916], [0.998, 3.82, 19.088], [1.051, 2.105, 23.01], [6.304, -0.56, 21.906], [2.801, 4.693, 21.915], [8.839, 2.837, 16.634], [9.482, 7.416, 19.486], [2.486, 8.969, 15.546], [6.37, -0.386, 19.774], [4.73, 6.363, 19.415], [3.015, 8.765, 17.488], [4.722, 0.693, 19.225], [6.302, 3.251, 23.436], [3.993, 7.193, 16.474], [0.34, 3.213, 17.204], [2.974, 4.61, 16.027], [1.332, 0.301, 17.188], [9.802, 3.25, 23.438], [5.97, 3.463, 18.151], [2.801, 3.251, 23.438], [4.648, 8.224, 14.373], [9.938, 4.936, 19.876], [7.47, -0.023, 13.859], [5.109, 10.223, 13.598], [4.86, 5.15, 17.721], [3.857, 1.803, 14.685], [2.54, 2.169, 16.38], [8.622, 1.953, 14.823], [8.146, 5.553, 13.492], [4.488, 2.175, 17.782], [6.757, 3.176, 16.372], [8.299, 6.937, 15.412], [0.684, 5.085, 15.73], [6.858, 3.881, 14.325], [1.395, 1.347, 12.462], [0.94, 5.609, 17.896], [2.502, 3.806, 10.813], [0.952, 2.962, 14.717], [3.072, 7.449, 19.115], [9.213, 1.776, 12.083], [8.043, 8.935, 18.522]]}, "run_times": ["melt and quench of 2 cells with the learned potential PET-MAD, 64 runs (165 atoms): 2,091 to 6,829 s each on 4 vCPUs (AMD EPYC, Intel Xeon).", "r²SCAN relaxation in VASP, 128 runs (165 atoms): 1,042 to 4,880 s each on 16 vCPUs (AMD EPYC, Intel Xeon).", "HSE06 single point in VASP, 4 runs (165 atoms): 1,781 to 2,546 s each on 16 vCPUs (AMD EPYC)."]}